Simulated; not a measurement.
{"series": "Exchange of X in MnX2 with NH3, in the gas", "what_changes": "the ligand X", "about": "These values are gathered from the members' own records, and the series may have further members that aren't given here. A pair of members is compared in the methods that have both. The methods disagree on it if two put it in opposite orders, each by more than any stated margin, and it's otherwise too close to tell if one is within that margin. Signs are counted likewise. A percentage is null where the mean size is within the margin. Agreement between methods doesn't show that they're right.", "quantities": [{"quantity": "the reaction's enthalpy at 298 K, in kJ/mol", "methods_and_checks": ["Single points, in Gaussian bases, on PBE0-D3(BJ) structures, with shared vibrational and spin–orbit terms. CCSD(T) is in a triple-zeta basis, with MP2's correction to quadruple zeta. A member may never have been made. The check that follows covers only the members that are marked as within it. On 30 measured exchange enthalpies (nearly all the mean, per ligand, of replacing all of a centre's halides, methyls or hydrides with HF or water), ωB97M-V is off by a mean of 5 kJ/mol (11%), and passes the marks that were set beforehand."], "members": [{"member": "MnCp2 (X = Cp)", "note": "The methods disagree on the spin of MnCp2: the doublet is lower in r²SCAN-D4 and ωB97M(2). Every value is for the sextet. ", "ωB97M-V": 79.9, "PBE0-D3(BJ)": 75.2, "r²SCAN-D4": 72.7, "ωB97M(2)": 79.8, "CCSD(T)": 75.9}, {"member": "Mn(EtCp)2 (X = EtCp, ethylcyclopentadienyl)", "note": "Without the double hybrid the functionals' values of the reaction energy still span 50 kJ/mol, and no CCSD(T) decides between them. The methods disagree on the spin of Mn(EtCp)2: the sextet is lower in PBE0-D3(BJ). Every value is for the doublet. Its own record has more doubts.", "ωB97M-V": 85.6, "PBE0-D3(BJ)": 50.5, "r²SCAN-D4": 100.2, "ωB97M(2)": 194.1}, {"member": "Mn(iPr-amd)2 (X = iPr-amd, N,N'-diisopropylacetamidinato)", "ωB97M-V": 93.8, "PBE0-D3(BJ)": 92.1, "r²SCAN-D4": 89.8, "ωB97M(2)": 96.5}], "agreement": {"margin": 4.0, "all methods": {"on_each_member's_sign": {"agree": 3, "disagree": 0}, "on_each_pair's_order": {"agree": 1, "disagree": 2}}, "PBE0-D3(BJ) against ωB97M-V": {"on_each_member's_sign": {"agree": 3, "disagree": 0}, "on_each_pair's_order": {"agree": 2, "disagree": 1}, "mean_difference": -13.8, "mean_absolute_difference_as_percent_of_the_mean_size": 16.0, "mean_absolute_difference_in_changes_between_members_as_percent_of_their_mean_size": 240.3}, "r²SCAN-D4 against ωB97M-V": {"on_each_member's_sign": {"agree": 3, "disagree": 0}, "on_each_pair's_order": {"agree": 2, "disagree": 1}, "mean_difference": 1.13, "mean_absolute_difference_as_percent_of_the_mean_size": 9.9, "mean_absolute_difference_in_changes_between_members_as_percent_of_their_mean_size": 156.8}, "ωB97M(2) against ωB97M-V": {"on_each_member's_sign": {"agree": 3, "disagree": 0}, "on_each_pair's_order": {"agree": 2, "disagree": 1}, "mean_difference": 37.0, "mean_absolute_difference_as_percent_of_the_mean_size": 42.9, "mean_absolute_difference_in_changes_between_members_as_percent_of_their_mean_size": 781.3}}}, {"quantity": "the saddle point's enthalpy over the separate reactants at 298 K, in kJ/mol", "methods_and_checks": ["Single points, in Gaussian bases, on PBE0-D3(BJ) structures, with shared vibrational and spin–orbit terms. CCSD(T) is in a triple-zeta basis, with MP2's correction to quadruple zeta. A member may never have been made. The check that follows covers only the members that are marked as within it. A check on 9 measured activation energies (of β-hydride elimination from alkyls of B, Al and Ga, and of the decay of SiH4, Si2H6 and GeH4) missed its marks, as only 5 gave a saddle in PBE0. With ωB97M-V added for such saddles, 9 of the same cases give one, and ωB97M-V is off by a mean of 10 kJ/mol (6.3%), and most on Si2H6, whose saddle lies under its products. Its changes between like molecules are 83% off, and too few are clear for a verdict. Any complex of the two reactants isn't calculated here. Where a Lewis acid meets a base such as NH3 or H2O, the barrier from their complex can be higher by 100 kJ/mol or more."], "members": [{"member": "MnCp2 (X = Cp)", "note": "In enthalpy the saddle lies below the separate products, so parting those takes more than this barrier. The methods disagree on the spin of MnCp2: the doublet is lower in r²SCAN-D4 and ωB97M(2). Every value is for the sextet. ", "ωB97M-V": 73.3, "PBE0-D3(BJ)": 56.3, "r²SCAN-D4": 49.8, "ωB97M(2)": 75.6, "CCSD(T)": 71.3}, {"member": "Mn(EtCp)2 (X = EtCp, ethylcyclopentadienyl)", "note": "The saddle is a doublet, and leads to products of that spin or to their complex. Reaching the sextet product needs a change of spin, and a saddle in that spin may lie lower. Without the double hybrid the functionals' values of the reaction energy still span 50 kJ/mol, and no CCSD(T) decides between them. The methods disagree on the spin of Mn(EtCp)2: the sextet is lower in PBE0-D3(BJ). Every value is for the doublet. Its own record has more doubts.", "ωB97M-V": 200.9, "PBE0-D3(BJ)": 176.1, "r²SCAN-D4": 155.6, "ωB97M(2)": 220.6}, {"member": "Mn(iPr-amd)2 (X = iPr-amd, N,N'-diisopropylacetamidinato)", "note": "The saddle lies below the separate reactants, which first bind to each other. In enthalpy the saddle lies below the separate products, so parting those takes more than this barrier.", "ωB97M-V": -11.0, "PBE0-D3(BJ)": -20.5, "r²SCAN-D4": -21.7, "ωB97M(2)": -7.7}], "agreement": {"margin": 4.0, "all methods": {"on_each_member's_sign": {"agree": 3, "disagree": 0}, "on_each_pair's_order": {"agree": 3, "disagree": 0}}, "PBE0-D3(BJ) against ωB97M-V": {"on_each_member's_sign": {"agree": 3, "disagree": 0}, "on_each_pair's_order": {"agree": 3, "disagree": 0}, "mean_difference": -17.1, "mean_absolute_difference_as_percent_of_the_mean_size": 18.0, "mean_absolute_difference_in_changes_between_members_as_percent_of_their_mean_size": 7.2}, "r²SCAN-D4 against ωB97M-V": {"on_each_member's_sign": {"agree": 3, "disagree": 0}, "on_each_pair's_order": {"agree": 3, "disagree": 0}, "mean_difference": -26.5, "mean_absolute_difference_as_percent_of_the_mean_size": 27.9, "mean_absolute_difference_in_changes_between_members_as_percent_of_their_mean_size": 16.3}, "ωB97M(2) against ωB97M-V": {"on_each_member's_sign": {"agree": 3, "disagree": 0}, "on_each_pair's_order": {"agree": 3, "disagree": 0}, "mean_difference": 8.43, "mean_absolute_difference_as_percent_of_the_mean_size": 8.9, "mean_absolute_difference_in_changes_between_members_as_percent_of_their_mean_size": 8.2}}}]}